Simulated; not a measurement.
{"formula": "Ti8ZnSb2", "space_group": "C2/m", "property": "orbital make-up of the electronic states", "method": {"name": "r²SCAN, with Löwdin's projections of the states", "program": "our DFT code", "known_error": "In our tests on 61 crystals, our DFT code and VASP agreed within 0.05 eV on a centre and 1 point on a share nine times in ten, but another choice of orbitals often changes a share by 10 to 60% of itself, and typically moves a centre by 0.1 eV, or by 0.3 for an early metal's d and 0.7 for a metal's p."}, "notes": ["Our DFT code projects the states on free atoms' orbitals, made orthogonal by Löwdin's method, and our own script averages over energy, so counts and shares are approximate.", "A shell's centre is the mean energy of the middle 80% of its filled states, over all its element's atoms, and its marks are the means around their 10% and 90% points. Its count includes its share of the bonds, so a formally empty shell has one too.", "In our tests against measurement (in arXiv:1505.05245 and arXiv:2007.11150), r²SCAN put the d states of Zn and Cd 1.6 to 3.2 eV too high.", "Energies are from the Fermi level, and states are counted down to −17 eV. A shell may have gaps between its marks, so its centre is a mean and needn't be a level. Weight in a distant band can pull a mark far out, and the centre too.", "Densities of states are of both spins, and are converged to about 5%, except beside narrow peaks and in dips. Those at the Fermi level are averaged over about 0.1 eV, so beside a steep edge they take in its tail.", "The rest of the states lies in shells that aren't named, such as most elements' outer s, or in no orbital, as between the atoms. Most metals' empty p shells aren't projected on, so their neighbours' counts and shares take in part of that weight.", "These states are calculated without spin–orbit coupling, which would split Sb 5p.", "The remaining notes are on the crystal's structure and ground state.", "r²SCAN can give a metal moments that are too large, or that the real one lacks, and can choose the wrong order."], "caution": "The crystal's structure or ground state is in some doubt; see the notes after the results.", "values": {"filled_shells": {"Ti 3d": {"electrons_per_atom": 3.0, "centre_eV": -1.26, "lower_mark_eV": -3.6, "upper_mark_eV": -0.3}, "Zn 3d": {"electrons_per_atom": 9.9, "centre_eV": -6.89, "lower_mark_eV": -6.9, "upper_mark_eV": -6.8}, "Sb 5s": {"electrons_per_atom": 1.6, "centre_eV": -10.36, "lower_mark_eV": -11.4, "upper_mark_eV": -7.0}, "Sb 5p": {"electrons_per_atom": 3.8, "centre_eV": -3.74, "lower_mark_eV": -5.4, "upper_mark_eV": -1.5}}, "states_at_the_fermi_level_per_eV_per_atom": 0.66, "mean_states_per_eV_per_atom_in_ranges_from_the_fermi_level": {"−1.5 to 0 eV": 1.16, "−0.3 to 0 eV": 0.8, "0 to 0.3 eV": 0.58, "0 to 1.5 eV": 1.02}, "shares_at_the_fermi_level_percent": {"Ti 3d": 87, "Sb 5p": 4, "the rest": 8}, "states_at_the_fermi_level_per_eV_per_atom_of_its_element": {"Ti 3d": 0.79, "Zn 3d": 0.021, "Sb 5s": 0.013, "Sb 5p": 0.13}}, "structure": {"cell": {"a": 15.505, "b": 3.881, "c": 6.997, "beta": 110.63}, "sites": [["Ti", "4i", 0.0795, 0, 0.4449], ["Ti", "4i", 0.1738, 0, 0.9223], ["Ti", "4i", 0.3586, 0, 0.7941], ["Ti", "4i", 0.4592, 0, 0.2419], ["Zn", "2a", 0, 0, 0], ["Sb", "4i", 0.2921, 0, 0.337]], "relaxed_in": "r²SCAN", "starting_structure": "a calculated one from the Alexandria database"}, "ground_state": {"method": "r²SCAN", "program": "our DFT code", "energy_above_hull_meV_per_atom": 85, "magnetic_order": "antiferromagnetic"}, "notes_on_the_results": {"notes": ["Within 1.5 eV of the Fermi level the density of states, per eV and atom and averaged over about 0.1 eV, is highest (1.59) at −0.95 eV. It stays above half of that from −1.43 to −0.18 eV. Within 1.5 eV of the Fermi level it is lowest (0.53) at +0.15 eV.", "The remaining notes are on the crystal's structure and ground state.", "In its magnetic order, a distortion strains the crystal by up to 0.3% and shifts atoms by up to 0.01 Å, which is averaged out in the structure that is given."]}, "run_times": {"this_property": ["Our DFT code, r²SCAN single point with density of states (22 atoms, 180 k-points, 900-point k-mesh for the density of states, spin-polarised): 6.5 min on 16 vCPUs (AMD EPYC)."]}}